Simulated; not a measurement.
{"formula": "AgSe6I2", "space_group": "P-1", "property": "plasma frequency and Fermi velocity", "method": {"name": "r²SCAN+rVV10", "program": "The DFT code and BoltzTraP2 26.3.1", "known_error": "In our tests on 28 metals, its plasma frequencies missed the measured ones by 13% in the median and were mostly too high, most of all in the magnets Fe and FeSn, at 1.7 and 2.6 times the measured."}, "notes": ["BoltzTraP2 interpolated the bands from 1190 irreducible k-points. The sums over the Fermi surface are at 300 K, without spin–orbit coupling. The plasma frequency is Drude's, unscreened. All electrons are taken to have one mean free path λ, which isn't calculated. Correlations that make electrons heavier are left out."], "values": {"plasma_frequency_eV": 1.66, "rms_fermi_velocity_1e5_m_per_s": 2.38, "resistivity_times_mean_free_path_1e-16_ohm_m2": 46.3, "lowest_plasma_frequency_eV": 0.7, "highest_plasma_frequency_eV": 2.42, "resistivity_times_mean_free_path_along_best_axis_1e-16_ohm_m2": 24.1, "resistivity_times_mean_free_path_along_worst_axis_1e-16_ohm_m2": 180}, "structure": {"cell": {"a": 4.32, "b": 7.938, "c": 8.301, "alpha": 113.63, "beta": 90.29, "gamma": 95.68}, "sites": [["Ag", "1a", 0, 0, 0], ["Se", "2i", 0.1034, 0.4826, 0.7565], ["Se", "2i", 0.137, 0.7739, 0.4879], ["Se", "2i", 0.1538, 0.2881, 0.2951], ["I", "2i", 0.4698, 0.1735, 0.8605]], "relaxed_in": "r²SCAN+rVV10", "starting_structure": "a calculated one from the Alexandria database"}, "ground_state": {"method": "r²SCAN+rVV10", "program": "dft", "energy_above_hull_meV_per_atom": 28, "magnetic_order": "none"}, "notes_on_the_results": {"notes": ["The plasma frequency is 2.42 eV at 11° from [110], 1.40 at 6° from the normal to the ab plane and 0.70 at 23° from [1−10], with a root mean square of 1.66. On their own k-mesh, these sums have 0.54 states per eV and atom at the Fermi level.", "The resistivity times λ is 24.1 × 10⁻¹⁶ Ω m² at 13° from [110], 56.4 at 8° from the normal to the ab plane and 180 at 22° from [1−10], with a harmonic mean of 46.3."]}, "run_times": {"this_property": ["r²SCAN+rVV10 single point with band energies, 5 runs (9 atoms, 180 k-points): from 18 s (bands at 151 k-points) to 41 s (bands at 1,190 k-points) on 16 vCPUs (Intel Xeon), summing to 2.5 min.", "BoltzTraP2, band interpolation and Boltzmann transport, 3 runs (9 atoms, 3 bands): from 2 s (151 irreducible k-points) to 5 s (1,190 irreducible k-points) on 4 vCPUs (AMD EPYC), summing to 9 s.", "Together these used 40 vCPU-minutes."]}}